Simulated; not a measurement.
{"formula": "In4GaBi", "space_group": "P4/mmm", "property": "orbital make-up of the electronic states", "method": {"name": "r²SCAN, with Löwdin's projections of the states", "program": "our DFT code", "known_error": "In our tests on 61 crystals, our DFT code and VASP agreed within 0.05 eV on a centre and 1 point on a share nine times in ten, but another choice of orbitals often changes a share by 10 to 60% of itself, and typically moves a centre by 0.1 eV, or by 0.3 for an early metal's d and 0.7 for a metal's p."}, "notes": ["Our DFT code projects the states on free atoms' orbitals, made orthogonal by Löwdin's method, and our own script averages over energy, so counts and shares are approximate.", "A shell's centre is the mean energy of the middle 80% of its filled states, over all its element's atoms, and its marks are the means around their 10% and 90% points. Its count includes its share of the bonds, so a formally empty shell has one too.", "Energies are from the Fermi level, and states are counted down to −17 eV. A shell may have gaps between its marks, so its centre is a mean and needn't be a level. Weight in a distant band can pull a mark far out, and the centre too.", "Densities of states are of both spins, and are converged to about 5%, except beside narrow peaks and in dips. Those at the Fermi level are averaged over about 0.1 eV, so beside a steep edge they take in its tail.", "The rest of the states lies in shells that aren't named, such as most elements' outer s, or in no orbital, as between the atoms.", "These states are calculated without spin–orbit coupling, which would split Bi 6p and In 5p."], "values": {"filled_shells": {"In 5s": {"electrons_per_atom": 1.3, "centre_eV": -4.5, "lower_mark_eV": -8.1, "upper_mark_eV": -1.0}, "In 5p": {"electrons_per_atom": 1.7, "centre_eV": -3.73, "lower_mark_eV": null, "upper_mark_eV": -0.6}, "Ga 4s": {"electrons_per_atom": 1.4, "centre_eV": -5.0, "lower_mark_eV": -8.7, "upper_mark_eV": -1.2}, "Ga 4p": {"electrons_per_atom": 1.7, "centre_eV": -3.53, "lower_mark_eV": -7.7, "upper_mark_eV": -0.6}, "Bi 6s": {"electrons_per_atom": 1.8, "centre_eV": -10.65, "lower_mark_eV": -12.1, "upper_mark_eV": -4.5}, "Bi 6p": {"electrons_per_atom": 3.0, "centre_eV": -2.77, "lower_mark_eV": -6.4, "upper_mark_eV": -0.5}}, "states_at_the_fermi_level_per_eV_per_atom": 0.44, "mean_states_per_eV_per_atom_in_ranges_from_the_fermi_level": {"−1.5 to 0 eV": 0.47, "−0.3 to 0 eV": 0.46, "0 to 0.3 eV": 0.48, "0 to 1.5 eV": 0.5}, "shares_at_the_fermi_level_percent": {"In 5p": 44, "Bi 6p": 19, "In 5s": 18, "Ga 4p": 13, "Ga 4s": 3, "Bi 6s": 1, "the rest": 2}, "states_at_the_fermi_level_per_eV_per_atom_of_its_element": {"In 5s": 0.12, "In 5p": 0.29, "Ga 4s": 0.075, "Ga 4p": 0.34, "Bi 6s": 0.035, "Bi 6p": 0.49}}, "structure": {"cell": {"a": 3.929, "c": 10.166}, "sites": [["In", "2g", 0, 0, 0.3186], ["In", "2h", 0.5, 0.5, 0.152], ["Ga", "1a", 0, 0, 0], ["Bi", "1d", 0.5, 0.5, 0.5]], "relaxed_in": "r²SCAN", "starting_structure": "a calculated one from the Alexandria database"}, "ground_state": {"method": "r²SCAN", "program": "our DFT code", "energy_above_hull_meV_per_atom": 113, "magnetic_order": "none"}, "notes_on_the_results": {"notes": ["Part of In 5p lies far down, among the s bands, which pull its lower mark down to −9.2 eV, so that isn't given as a value.", "Within 1.5 eV of the Fermi level the density of states, per eV and atom and averaged over about 0.1 eV, is highest (0.54) at +0.45 eV. Within 1.5 eV of the Fermi level it is lowest (0.44) at the Fermi level."]}, "run_times": {"this_property": ["Our DFT code, r²SCAN single point with density of states (6 atoms, 324 k-points, 2,023-point k-mesh for the density of states): 29 s on 4 vCPUs (AMD EPYC)."]}}